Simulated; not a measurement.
{"material": "amorphous SiO₂/largely crystalline HfO₂ with an oxide layer of 75% Al and 25% Hg", "family": "dipole layers between amorphous silica and largely crystalline hafnia", "design": {"dopant": "Al", "codopant": "Hg", "share": 25}, "added_cations_1e14_per_cm2": {"Al": 5.44, "Hg": 1.81}, "method": "Learned potentials made this structure. NEP89 quenched the two films, and PET-MAD relaxed them, and then, with every mass set to 25 u, melted the middle of the stack at 5000 K, held it at 3200 K for 4.5 ps, cooled it to 1400 K in 9 ps and then to 100 K, and relaxed it. r²SCAN at 500 eV (PAW, Γ point, dipole correction) then relaxed it for up to 12 steps, towards 0.12 eV/Å. Atoms tagged 0 stayed where the potentials put them, and those tagged 2 moved as one body. The undoped stacks' and crystalline oxides' values were calculated beforehand in the DFT code, with the same PAW files. A threshold shift is the vacuum step of a blank, which is the same stack with a layer of HfO₂, less this stack's.", "check_against_measurements": "This method missed its check: for six elements, differences between mean shifts were 0.32 V off, where 0.25 was allowed and predicting no change gives 0.44. That supports a large change's direction, and not its size. The other quantities are unchecked. Measured with Al alone, in other stacks: +40 mV for each 10¹⁴/cm² (Suarez-Segovia et al., IEEE Electron Device Letters), and +0.12 V for 0.56 nm of its oxide (Zheng et al., IEEE Transactions on Electron Devices, 2022). No measured shift was compared for Hg.", "limits": "There is no silicon channel, gate metal or fixed charge, and the layer was put at the interface by hand. The potentials have no explicit long-range electrostatics. PET-MAD's energies favour large dipoles more than r²SCAN's do, so it probably exaggerates differences between layers. The slab's free faces can set its gap. The melt's height is fixed by an assumed volume for each oxide, which the added thickness mostly repeats.", "note": "This is one small glass. Its step scatters from glass to glass by 0.6 to 1.2 V, depending on the layer, so only the mean of many is a prediction. A state's shares are as the DFT code divides it among the atoms, and another division would give other shares.", "zero_of_the_shifts": "The blank only adds HfO₂ to HfO₂, which should shift nothing, yet its vacuum step lies 0.26 ± 0.05 V from that of the stack with no layer, for an unknown cause. So the zero of these shifts is unsure by about that much, and those from the blank were mostly more negative than the measured ones.", "threshold_shift_of_all_cells_V": {"mean": -0.363, "standard_error": 0.088, "cells": 101, "mean_from_the_stack_with_no_layer": -0.082}, "r2SCAN": {"vacuum_step_hafnia_less_silica_eV": -2.543, "slab_gap_eV": 2.984, "highest_filled_state_shares": {"O": 0.95, "Si": 0.03, "Hf": 0.0, "Al": 0.01, "Hg": 0.01}, "lowest_empty_state_shares": {"O": 0.49, "Si": 0.0, "Hf": 0.14, "Al": 0.0, "Hg": 0.37}, "threshold_shift_V": 0.936, "largest_force_left_eV_per_angstrom": 0.069, "dopants": {"Al": {"effective_coordination_number": 3.96, "oxygen_bond_angstrom": 1.768, "share_of_its_oxygens_on_Si": 0.48, "share_of_its_oxygens_on_Hf": 0.61}, "Hg": {"effective_coordination_number": 3.46, "oxygen_bond_angstrom": 2.184, "share_of_its_oxygens_on_Si": 0.38, "share_of_its_oxygens_on_Hf": 0.62}}, "Si_O_Si_bridges": 40, "oxygens_on_one_Si": 16, "O_O_bonds": 0}, "structure_from_the_learned_potentials": {"cell_angstrom": [10.5, 10.5, 28.0], "elements": "O O O Si O Si O Si O O O Si Si O Si O Si O O Si O O O Si Si O O O Si Si O Si O Si O Si O Si O Si O O Si O Si O O O O Si O O O O O O O O O O Si O Si O Si O O O O O Si O Hf Hf O Hf O O O O O O Hf O Hf Hf O Hf O Hf O O O O O Hf Hf Hf O O Hf O Hf O O O O Hf Hf O O O Hf O O O Hf O O Hf O O O Hf O O O O O O Hf O Hf O O O Hf O O Hf O O Hf O O Al Hg Al O Al O Hg O O O Al O O Al O O Al O", "tags": "1110100110100011111010010000001110010101011001001011010100111100100011102221121221221211112211121112121211212121221211222122212121112122121212211111111111111111111", "positions_angstrom": [[2.483, 5.846, 9.706], [2.223, 2.609, 13.697], [4.706, 0.305, 9.618], [3.048, 6.274, 8.244], [5.743, 6.098, 9.904], [3.704, 4.766, 5.779], [3.866, 1.414, 7.29], [3.088, 1.293, 13.745], [4.13, 4.128, 18.994], [5.513, 8.206, 5.164], [5.396, 6.968, 12.457], [8.765, 9.824, 6.097], [5.03, 0.634, 8.106], [2.208, 0.648, 5.341], [9.222, 4.501, 14.317], [5.045, 9.226, 13.91], [5.656, 7.317, 8.831], [10.277, 9.61, 9.512], [8.508, 1.381, 9.58], [8.962, 6.721, 6.288], [3.906, 8.972, 11.197], [8.94, 5.704, 7.568], [10.147, 10.12, 5.253], [2.502, 9.766, 11.33], [7.987, 1.631, 8.084], [7.657, 6.452, 5.318], [0.04, 3.918, 8.725], [5.44, 9.821, 7.215], [5.764, 9.775, 5.608], [8.961, 4.293, 8.365], [2.672, 0.342, 12.523], [5.29, 9.663, 10.617], [0.814, 1.527, 8.537], [3.611, 1.467, 5.689], [2.461, 5.691, 5.176], [5.899, 7.88, 13.69], [8.666, 0.412, 7.287], [9.081, 1.438, 11.086], [1.766, 6.825, 7.423], [0.969, 10.447, 8.814], [6.324, 6.992, 7.362], [8.301, 4.379, 9.836], [2.655, 4.656, 10.791], [6.371, 1.542, 8.157], [6.106, 6.777, 5.756], [8.078, 2.285, 11.979], [8.414, 3.063, 7.435], [5.112, 5.533, 5.353], [2.192, 10.377, 9.864], [1.471, 6.856, 5.814], [6.132, 8.619, 9.681], [9.315, 7.813, 11.251], [4.819, 0.511, 5.013], [1.53, 4.861, 12.006], [8.879, 8.308, 6.693], [4.1, 4.781, 11.461], [3.632, 4.993, 7.4], [3.628, 3.132, 5.367], [1.149, 8.922, 11.696], [0.0, 2.274, 10.919], [10.122, 9.192, 11.075], [7.495, 8.344, 13.664], [1.202, 9.896, 5.759], [1.726, 8.403, 5.28], [5.491, 5.662, 11.47], [1.096, 9.805, 7.363], [4.09, 7.516, 8.443], [7.354, 10.024, 5.28], [6.614, 4.726, 12.048], [2.258, 3.267, 10.06], [0.78, 2.761, 9.573], [10.402, 6.494, 5.546], [4.052, 9.341, 22.554], [9.308, 9.336, 22.566], [5.198, 0.588, 22.987], [0.398, 8.044, 17.737], [1.531, 0.889, 19.305], [0.272, 2.336, 21.169], [9.144, 1.926, 17.913], [5.524, 5.84, 21.168], [5.194, 4.09, 22.983], [6.815, 7.596, 19.405], [4.048, 5.837, 22.553], [8.054, 2.336, 20.983], [8.268, 1.626, 15.921], [1.389, 0.588, 21.451], [7.004, 3.906, 19.247], [8.168, 7.622, 15.364], [9.839, 9.748, 18.341], [8.017, 5.845, 18.881], [0.275, 9.337, 21.17], [8.05, 5.839, 20.982], [9.383, 4.801, 17.867], [1.631, 6.078, 17.075], [2.779, 5.365, 14.392], [1.384, 7.586, 21.447], [5.331, 7.645, 17.012], [2.742, 2.495, 18.864], [9.263, 7.408, 18.769], [2.758, 0.592, 22.926], [0.378, 0.76, 17.489], [10.451, 7.582, 22.981], [2.988, 6.008, 18.865], [5.194, 7.588, 22.984], [0.293, 4.362, 14.934], [7.079, 0.518, 19.315], [8.012, 0.588, 22.944], [5.017, 1.304, 16.102], [4.049, 2.337, 22.555], [8.522, 5.763, 14.982], [2.797, 5.834, 20.964], [9.302, 4.576, 12.717], [1.386, 4.086, 21.448], [2.803, 9.348, 20.966], [1.531, 4.27, 19.117], [5.529, 9.341, 21.174], [5.509, 4.143, 17.546], [4.526, 3.188, 16.131], [2.755, 4.089, 22.922], [9.306, 2.333, 22.565], [0.269, 5.835, 21.165], [7.26, 8.612, 16.993], [8.009, 7.588, 22.939], [6.64, 4.088, 21.465], [10.451, 4.085, 22.983], [8.473, 3.198, 14.888], [2.802, 2.335, 20.965], [6.676, 2.259, 17.24], [2.755, 7.59, 22.916], [6.642, 5.868, 17.43], [7.974, 9.174, 18.856], [9.933, 0.638, 15.757], [9.304, 5.834, 22.564], [6.752, 0.671, 15.001], [8.008, 4.087, 22.939], [8.058, 9.345, 20.983], [0.563, 4.34, 17.142], [10.456, 0.585, 22.986], [1.542, 7.402, 19.33], [6.644, 0.589, 21.468], [4.155, 1.38, 18.068], [5.528, 2.338, 21.175], [6.639, 7.589, 21.465], [9.399, 10.483, 11.749], [4.189, 7.606, 18.728], [5.904, 0.188, 13.426], [0.07, 6.297, 11.556], [1.724, 4.237, 13.726], [1.458, 2.531, 17.195], [3.087, 9.512, 16.066], [2.994, 0.561, 15.25], [3.844, 9.864, 19.064], [4.721, 9.719, 16.824], [4.721, 1.481, 13.826], [5.964, 7.082, 15.139], [8.054, 3.98, 11.537], [1.672, 9.595, 17.13], [4.181, 5.741, 17.022], [7.676, 2.19, 18.933], [10.024, 7.873, 15.994], [6.178, 10.353, 11.751], [2.976, 6.196, 15.798], [3.406, 7.85, 15.816]]}, "structure_after_r2SCAN": {"cell_angstrom": [10.5, 10.5, 28.0], "elements": "O O O Si O Si O Si O O O Si Si O Si O Si O O Si O O O Si Si O O O Si Si O Si O Si O Si O Si O Si O O Si O Si O O O O Si O O O O O O O O O O Si O Si O Si O O O O O Si O Hf Hf O Hf O O O O O O Hf O Hf Hf O Hf O Hf O O O O O Hf Hf Hf O O Hf O Hf O O O O Hf Hf O O O Hf O O O Hf O O Hf O O O Hf O O O O O O Hf O Hf O O O Hf O O Hf O O Hf O O Al Hg Al O Al O Hg O O O Al O O Al O O Al O", "tags": "1110100110100011111010010000001110010101011001001011010100111100100011102221121221221211112211121112121211212121221211222122212121112122121212211111111111111111111", "positions_angstrom": [[2.473, 5.833, 9.694], [2.112, 2.577, 13.603], [4.68, 0.285, 9.605], [3.048, 6.274, 8.244], [5.704, 6.033, 9.859], [3.704, 4.766, 5.779], [3.866, 1.414, 7.29], [2.99, 1.274, 13.653], [3.981, 4.07, 18.846], [5.513, 8.206, 5.164], [5.258, 6.925, 12.358], [8.765, 9.824, 6.097], [5.03, 0.634, 8.106], [2.208, 0.648, 5.341], [9.107, 4.502, 14.234], [4.903, 9.195, 13.814], [5.65, 7.286, 8.819], [10.236, 9.597, 9.503], [8.498, 1.377, 9.584], [8.962, 6.721, 6.288], [3.874, 8.928, 11.139], [8.94, 5.704, 7.568], [10.147, 10.12, 5.253], [2.472, 9.722, 11.262], [7.987, 1.631, 8.084], [7.657, 6.452, 5.318], [0.04, 3.918, 8.725], [5.44, 9.821, 7.215], [5.764, 9.775, 5.608], [8.961, 4.293, 8.365], [2.636, 0.338, 12.413], [5.26, 9.622, 10.57], [0.747, 1.509, 8.524], [3.611, 1.467, 5.689], [2.461, 5.691, 5.176], [5.762, 7.854, 13.566], [8.666, 0.412, 7.287], [9.073, 1.433, 11.084], [1.766, 6.825, 7.423], [0.921, 10.436, 8.796], [6.324, 6.992, 7.362], [8.281, 4.381, 9.822], [2.622, 4.604, 10.727], [6.371, 1.542, 8.157], [6.106, 6.777, 5.756], [8.058, 2.278, 11.967], [8.414, 3.063, 7.435], [5.112, 5.533, 5.353], [2.165, 10.344, 9.812], [1.471, 6.856, 5.814], [6.136, 8.576, 9.678], [9.282, 7.811, 11.258], [4.819, 0.511, 5.013], [1.438, 4.8, 11.882], [8.879, 8.308, 6.693], [4.056, 4.691, 11.419], [3.632, 4.993, 7.4], [3.628, 3.132, 5.367], [1.124, 8.891, 11.665], [-0.003, 2.26, 10.917], [10.094, 9.185, 11.065], [7.35, 8.337, 13.506], [1.202, 9.896, 5.759], [1.726, 8.403, 5.28], [5.425, 5.597, 11.414], [1.096, 9.805, 7.363], [4.09, 7.516, 8.443], [7.354, 10.024, 5.28], [6.561, 4.706, 12.039], [2.258, 3.213, 9.994], [0.756, 2.739, 9.555], [10.402, 6.494, 5.546], [3.896, 9.27, 22.359], [9.153, 9.265, 22.371], [5.042, 0.517, 22.793], [0.272, 7.987, 17.534], [1.379, 0.83, 19.123], [0.116, 2.265, 20.975], [9.006, 1.847, 17.747], [5.368, 5.769, 20.974], [5.039, 4.02, 22.788], [6.67, 7.542, 19.206], [3.892, 5.767, 22.359], [7.898, 2.266, 20.788], [8.157, 1.61, 15.76], [1.234, 0.517, 21.257], [6.848, 3.839, 19.073], [8.068, 7.646, 15.191], [9.712, 9.687, 18.145], [7.878, 5.784, 18.686], [0.119, 9.267, 20.976], [7.894, 5.769, 20.788], [9.235, 4.699, 17.714], [1.481, 6.025, 16.908], [2.626, 5.33, 14.234], [1.228, 7.516, 21.253], [5.212, 7.577, 16.861], [2.608, 2.427, 18.675], [9.115, 7.345, 18.537], [2.602, 0.522, 22.732], [0.258, 0.694, 17.286], [10.296, 7.512, 22.786], [2.843, 5.95, 18.687], [5.038, 7.518, 22.79], [0.169, 4.307, 14.84], [6.935, 0.458, 19.123], [7.857, 0.518, 22.75], [4.909, 1.226, 15.994], [3.893, 2.267, 22.361], [8.442, 5.779, 14.904], [2.641, 5.764, 20.77], [9.24, 4.586, 12.648], [1.23, 4.015, 21.254], [2.647, 9.278, 20.772], [1.385, 4.204, 18.951], [5.374, 9.27, 20.98], [5.35, 4.079, 17.394], [4.296, 3.081, 16.074], [2.599, 4.019, 22.728], [9.15, 2.263, 22.371], [0.114, 5.764, 20.971], [7.132, 8.583, 16.82], [7.853, 7.518, 22.745], [6.484, 4.018, 21.27], [10.295, 4.014, 22.789], [8.296, 3.233, 14.8], [2.646, 2.265, 20.77], [6.538, 2.219, 17.08], [2.599, 7.519, 22.722], [6.498, 5.803, 17.259], [7.853, 9.12, 18.666], [9.83, 0.656, 15.547], [9.148, 5.763, 22.37], [6.659, 0.603, 14.895], [7.852, 4.016, 22.744], [7.902, 9.275, 20.789], [0.428, 4.277, 17.006], [10.3, 0.514, 22.792], [1.39, 7.338, 19.15], [6.488, 0.518, 21.274], [4.045, 1.283, 17.976], [5.373, 2.268, 20.981], [6.483, 7.518, 21.271], [9.394, 10.479, 11.758], [4.037, 7.541, 18.578], [5.793, 0.147, 13.347], [0.037, 6.282, 11.444], [1.576, 4.185, 13.599], [1.327, 2.47, 17.025], [2.967, 9.449, 15.885], [2.851, 0.519, 15.133], [3.7, 9.791, 18.896], [4.588, 9.665, 16.663], [4.624, 1.452, 13.769], [5.854, 7.043, 15.002], [7.993, 3.965, 11.496], [1.553, 9.534, 16.96], [4.037, 5.673, 16.855], [7.53, 2.127, 18.748], [9.93, 7.913, 15.773], [6.141, 10.327, 11.702], [2.83, 6.143, 15.642], [3.285, 7.785, 15.677]]}, "run_times": ["melt and quench of 2 cells with the learned potential PET-MAD, 64 runs (163 atoms): 2,232 to 5,127 s each on 4 vCPUs (AMD EPYC, Intel Xeon).", "r²SCAN relaxation, 123 runs (163 atoms): 96 to 1,731 s each on 16 vCPUs (AMD EPYC, Intel Xeon).", "HSE06 single point, 3 runs (163 atoms): 412 to 767 s each on 16 vCPUs (AMD EPYC, Intel Xeon)."]}